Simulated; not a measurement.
{"formula": "MgZnSe2", "space_group": "Pna2_1", "property": "self-trapping of a carrier as a small polaron", "of": {"carrier": "hole"}, "method": {"name": "r²SCAN+rVV10 supercell at one k-point, searched from several distortions in PBEsol, with the carrier's self-interaction avoided by taking its energy from an orbital of the distorted, neutral cell and its forces from a run with a twentieth of it, and corrected for the cell's size", "program": "VASP 6.6.1, with our DFT code for the permittivities, and pydefect 0.10.1 for the correction", "known_error": "In 34 cases in oxides and halides, of which only three were free holes, it agreed with measurement on whether a carrier traps itself."}, "notes": ["A starting distortion around a single atom was calculated for Se, and for no other element.", "The remaining notes are on the crystal's structure and ground state.", "The gap in r²SCAN+rVV10 is typically 20 to 30% too narrow, by our tests."], "structure": {"cell": {"a": 7.081, "b": 8.201, "c": 6.677}, "sites": [["Mg", "4a", 0.0867, 0.1235, 0], ["Zn", "4a", 0.0802, 0.6258, 0.0021], ["Se", "4a", 0.0743, 0.6182, 0.3691], ["Se", "4a", 0.0912, 0.1324, 0.3847]], "relaxed_in": "r²SCAN+rVV10", "starting_structure": "a calculated one from the Alexandria database"}, "values": {"trapping_energy_eV": 0.0}, "ground_state": {"method": "r²SCAN+rVV10", "program": "our DFT code", "energy_above_hull_meV_per_atom": 24, "magnetic_order": "none"}, "notes_on_the_results": {"notes": ["The supercell has 48 atoms, and its images lie 9.7 Å apart. In that cell, at one mean-value k-point, away from Γ, VASP relaxed four starting distortions with PBEsol, and then with r²SCAN+rVV10 the two lowest that stayed localised and the likeliest that didn't. In r²SCAN+rVV10, at that k-point, the undistorted cell's highest filled orbital is 84% on Se and 13% on Zn, counting only what lies within spheres about the atoms.", "No self-trapped hole was found. Held on a pair of Se that were 3.99 Å apart, it costs 0.15 eV more than a free hole at the valence-band top, and is on the verge of spreading out. So the trapping energy is given as 0. A large polaron, wider than the cell, isn't ruled out."]}, "run_times": {"this_property": ["Our DFT code, r²SCAN single point, 2 runs (16 atoms): 19 s (36 k-points) and 34 s (96 k-points) on 4 vCPUs (AMD EPYC).", "Our DFT code, r²SCAN single point with band energies (16 atoms, 36 k-points, bands at 72 k-points): 19 s on 16 vCPUs (AMD EPYC).", "Our DFT code, r²SCAN single point with band energies (16 atoms, 36 k-points, bands at 5 k-points): 22 s on 4 vCPUs (AMD EPYC).", "Our DFT code, r²SCAN DFPT Γ-point phonons, permittivity and Born charges with their ground state (16 atoms, 48 k-points, further k-points of its own for the field's response): 2.1 min on 16 vCPUs (AMD EPYC).", "pydefect, finite-size charge corrections, 6 runs: 4 to 7 s each on 4 vCPUs (AMD EPYC), summing to 31 s."]}}